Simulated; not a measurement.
{"formula": "Fe(CO3)(O2)", "space_group": "P1", "property": "a calculation that gave no result", "of": {"calculation": "a switching path"}, "method": {"name": "a switching path, for the crystal as relaxed in r²SCAN+U+rVV10 (U = 2.5 eV on Fe)", "program": "The DFT code for the ground state"}, "notes": ["The remaining notes are on the crystal's structure and ground state.", "In our tests on oxides, the gap in r²SCAN with a U missed measured ones by 0.5 eV on average, and was about as often too wide as too narrow.", "r²SCAN+U+rVV10 can choose the wrong magnetic order, or give one to a crystal that really has none."], "caution": "The crystal's structure or ground state is in some doubt; see the notes after the results.", "structure": {"cell": {"a": 3.808, "b": 4.425, "c": 4.564, "alpha": 82.5, "beta": 78.27, "gamma": 88.47}, "sites": [["Fe", "1a", 0, 0, 0], ["C", "1a", 0.4916, 0.4894, 0.0027], ["O", "1a", 0.0568, -0.0061, 0.5478], ["O", "1a", 0.2974, 0.3828, 0.8462], ["O", "1a", 0.4948, 0.7866, 1.0041], ["O", "1a", 0.681, 0.3273, 0.1605], ["O", "1a", 0.8998, 0.7897, 0.4408]], "relaxed_in": "r²SCAN+U+rVV10 (U = 2.5 eV on Fe)", "starting_structure": "a calculated one from the Alexandria database"}, "ground_state": {"method": "r²SCAN+U+rVV10", "program": "dft", "energy_above_hull_meV_per_atom": 165, "magnetic_order": "antiferromagnetic"}, "notes_on_the_results": {"notes": ["The polarisation would be the change from a reference, a non-polar structure halfway to the reversed crystal, and each one that DFT was given couldn't be relaxed, or changed too far as it relaxed. The search found only far references, which take a large shear, or a shift of over 1.2 Å for some atom or 0.56 Å as a root mean square. A real crystal may well not switch by so long a route. Of six far references that were found, DFT was given only the nearest two.", "The remaining notes are on the crystal's structure and ground state.", "The crystal's relaxation moved far from the starting structure.", "The crystal's strongest bonds, judged by their lengths, formed layers before its relaxation, and now form a three-dimensional network."]}, "run_times": {"this_calculation": ["The learned potential PET-OMat, screening of polarisation-switching paths (14 atoms, 6 paths): 57 s on 4 vCPUs (AMD EPYC).", "r²SCAN+U+rVV10 relaxation, 6 runs (14 atoms, spin-polarised): from 14 s (60 k-points, 9 steps) to 1.7 min (560 k-points, 13 steps) on 16 vCPUs (AMD EPYC), summing to 4.6 min.", "r²SCAN+U+rVV10 relaxation, unconverged (14 atoms, 60 k-points, spin-polarised, 30 steps): 73 s on 16 vCPUs (AMD EPYC).", "Together these used 97 vCPU-minutes."]}}